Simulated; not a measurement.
{"subject": "a clean grain boundary", "material": "Ru (hcp)", "boundary": "(30-31)[1-210] symmetric tilt boundary", "method": "Plane-wave PAW DFT in our DFT code, at 0 K, without vibrations or spin–orbit coupling. The cell is a periodic bicrystal of 60 atoms, with two equivalent boundaries about 12 Å apart. r²SCAN relaxed its atoms (to 0.01 eV/Å, from a shaken start in place of the program's test for saddles) and its third vector, with the other two held at r²SCAN's bulk lattice. The boundary's energy is the bicrystal's excess over the perfect crystal, on the same k-points in the plane. The work of separation is the energy to part one boundary into two faces in the same repeat, so it has no plastic work and no larger reconstruction. The faces are as the cut leaves them, and may keep part of the boundary. r²SCAN relaxed the faces on a coarser mesh, and their energy is on the bicrystal's. The values in PBEsol and RPBE are single points on r²SCAN's structures, scaled evenly to each method's own bulk volume. The bicrystal's mesh has 102 k-points, a Gaussian smearing of 0.15 eV is extrapolated to none, and the smooth cutoff's middle is 450 eV in r²SCAN, 450 eV in PBEsol and 450 eV in RPBE. The search for lower electronic states was on for these energies.", "search": "Potentials only proposed the structures. 1,607 trials, many with annealing, varied the grains' slide and the boundary's number of atoms, in repeats of up to 2 coincidence cells. Most ran on the learned potential NEP89, and the learned potential PET-MAD ranked the best. The first two searches, which were independent, ended on the same energy. r²SCAN relaxed 4 candidates, and this is the lowest that ended soundly, or the simplest within 0.003 J/m² plus 0.7% of it. The cut is the weakest that the potential found among 49 flat and wavy ones.", "lab_check": "This sort missed its lab check, of clean boundaries in metals. The median of three of our higher-energy boundaries stood for a polycrystal. The energies were measured hot, and ours are at 0 K. Works of separation are unchecked.", "our_tests": "These are of samples from all our crystals. Of 62 boundaries searched again, about three times as long and from other seeds, 4 fell by 3 to 5% in energy and no other by over 1%. In 30, grains 1.7 times as thick changed the energy by 1.3% on average (at most 6.5%), and the excess volume by 0.03 Å (10% of its mean). Relaxing 13 again, with no symmetry and the program's own tolerances and test for saddles, left 12 within 0.5%, while one grain of the other transformed. On six, VASP's r²SCAN was within 3% of our DFT code's in the work of separation, and in the energy within 4%, or 0.003 J/m² for a twin of 0.02.", "doubts": ["Some of these results are doubtful; see the notes after them."], "geometry": {"relation": "The upper grain is the lower one turned by 180° about the boundary's normal.", "disorientation_deg": 21, "lower_grain's_directions": {"x": "[1-210]", "y": "[10-1-6]"}, "r²SCAN_lattice_constants_A": [2.704, 2.704, 4.262], "in_series": ["symmetric tilt about [1-210], at 159° (the tilt angle, which is 0° on (0001))", "twins by 180° about the boundary's normal"]}, "boundary_energy_J_m2": {"r²SCAN": 1.729, "PBEsol": 1.833, "RPBE": 1.577}, "work_of_separation_J_m2": {"r²SCAN": 4.86, "PBEsol": 5.18, "RPBE": 4.04}, "agreement": "The methods agree on the sign of the boundary's energy, and span 15% of r²SCAN's value. The methods agree on the sign of the work of separation, and span 23% of r²SCAN's value.", "r²SCAN_form": {"about": "A bond joins atoms within 3.24 Å. An atom is disturbed if its nearest shells, of twelve or more atoms, lie, as a root mean square, over a tenth of the shortest bond from their places in either grain. A hole's radius is the distance from its middle to the nearest nucleus. Counts are for one boundary.", "excess_volume_A3_per_A2": 0.17, "repeat_in_coincidence_cells": 1, "repeat's_area_A2": 35.2, "the_boundary's_plane_is": "no mirror or glide plane", "disturbed_atoms_per_nm2": 31.3, "net_bonds_missing_per_nm2": 14.2, "bonds_cut_in_separation_per_nm2": 39.8, "shortest_distances_A": {"bicrystal": {"Ru–Ru": 2.36}, "bulk": {"Ru–Ru": 2.64}}, "roomiest_hole's_radius_A": {"bicrystal": 2.12, "bulk": 1.89}}, "r²SCAN_sites": {"about": "The 12 most disturbed of the boundary's unlike sites, and then the bulk's.", "columns": ["element", "height_over_the_boundary_A", "in_each_repeat", "bonds", "shortest_bond_A", "mean_bond_A", "voronoi_volume_A3", "bader_charge_e"], "rows": [["Ru", -0.13, 1, 11, 2.51, 2.64, 13.8, 0.0], ["Ru", -0.57, 1, 12, 2.59, 2.7, 13.8, -0.03], ["Ru", -0.45, 1, 12, 2.49, 2.71, 14.3, 0.02], ["Ru", -1.73, 1, 10, 2.36, 2.61, 13.5, -0.03], ["Ru", 0.58, 1, 10, 2.36, 2.66, 14.3, 0.04], ["Ru", 0.96, 1, 11, 2.57, 2.64, 13.5, -0.03], ["Ru", -1.03, 1, 11, 2.57, 2.69, 14.5, 0.0], ["Ru", 1.7, 1, 11, 2.49, 2.59, 12.6, -0.02], ["Ru", -1.8, 1, 11, 2.59, 2.7, 14.4, 0.02], ["Ru", 2.45, 1, 11, 2.59, 2.68, 14.5, -0.01], ["Ru", 1.76, 1, 12, 2.65, 2.78, 15.4, 0.0], ["Ru", 1.82, 1, 12, 2.58, 2.68, 13.5, -0.01], ["Ru", "bulk", null, 12, 2.64, 2.67, 13.5, 0.0]]}, "r²SCAN_other_forms": [{"repeat_in_coincidence_cells": 1, "boundary_energy_J_m2": 1.776, "excess_volume_A3_per_A2": 0.25}, {"repeat_in_coincidence_cells": 1, "boundary_energy_J_m2": 1.847, "excess_volume_A3_per_A2": 0.26}], "r²SCAN_structure": {"about": "The relaxed bicrystal, in Cartesian Å. One boundary lies at z = 11.69, and the other at about 0.", "cell": [[2.704, 0.0, 0.0], [-1.352, 13.0, 0.0], [0.0, 0.0, 23.381]], "atoms": ["Ru -0.68 11.23 0.58", "Ru 2.03 0.38 0.96", "Ru -0.68 7.22 1.70", "Ru 2.03 2.94 1.76", "Ru 0.68 9.42 1.82", "Ru 0.68 5.12 2.45", "Ru 0.68 11.74 2.99", "Ru 0.68 1.04 3.10", "Ru 0.68 7.59 3.85", "Ru -0.68 9.83 4.14", "Ru 0.68 3.31 4.30", "Ru 2.03 5.55 4.74", "Ru -0.68 12.18 5.22", "Ru 2.03 1.40 5.49", "Ru -0.68 8.01 6.06", "Ru 0.68 10.24 6.43", "Ru 2.03 3.76 6.61", "Ru 0.68 6.00 7.07", "Ru 0.68 12.58 7.59", "Ru 0.68 1.82 7.79", "Ru 0.68 8.42 8.36", "Ru -0.68 10.64 8.75", "Ru 0.68 4.21 8.94", "Ru 2.03 6.41 9.36", "Ru -0.68 12.97 9.89", "Ru 2.03 2.25 9.96", "Ru -0.68 8.84 10.66", "Ru 0.68 11.00 11.12", "Ru 2.03 4.52 11.24", "Ru 0.68 6.86 11.56", "Ru 2.03 1.77 12.27", "Ru -0.68 12.62 12.65", "Ru 2.03 5.78 13.39", "Ru -0.68 10.06 13.45", "Ru 0.68 3.58 13.51", "Ru 0.68 7.88 14.14", "Ru 0.68 1.26 14.68", "Ru 0.68 11.96 14.79", "Ru 0.68 5.41 15.54", "Ru 2.03 3.17 15.83", "Ru 0.68 9.69 15.99", "Ru -0.68 7.45 16.43", "Ru 2.03 0.82 16.91", "Ru -0.68 11.60 17.18", "Ru 2.03 4.99 17.75", "Ru 0.68 2.76 18.12", "Ru -0.68 9.23 18.30", "Ru 0.68 7.00 18.76", "Ru 0.68 0.42 19.28", "Ru 0.68 11.18 19.48", "Ru 0.68 4.58 20.05", "Ru 2.03 2.36 20.44", "Ru 0.68 8.79 20.63", "Ru -0.68 6.59 21.05", "Ru 2.03 0.03 21.58", "Ru -0.68 10.75 21.65", "Ru 2.03 4.16 22.35", "Ru 0.68 2.00 22.81", "Ru -0.68 8.48 22.93", "Ru 0.68 6.14 23.25"]}, "notes_on_the_results": {"doubts": ["Few or none of the search's random starts led straight to this form, so a lower one may well exist.", "The grains are distorted even in their middles (an atom's neighbours lie up to 0.13 Å from their places), so the two boundaries interact. ", "Its other forms may differ from it only in their grains' thickness.", "In r²SCAN the cleaved cell is spin-polarised."]}, "run_times": ["search for the boundary's low forms, on the learned potential NEP89 (in LAMMPS) and the learned potential PET-MAD, 2 runs: 544 to 783 s each on 16 vCPUs (AMD EPYC).", "r²SCAN relaxation of the bulk, in our DFT code (2 atoms): 21 s on 16 vCPUs (AMD EPYC).", "r²SCAN relaxation of one form of the boundary, with single points of it and of the perfect crystal, in our DFT code, 4 runs (60 to 128 atoms): 273 to 401 s each on 16 vCPUs (AMD EPYC).", "r²SCAN single points of the bicrystal and the perfect crystal, in our DFT code, 3 runs (60 to 64 atoms): 1,106 to 1,256 s each on 16 vCPUs (AMD EPYC).", "search for the weakest cut, on the learned potential PET-MAD (60 atoms): 86 s on 16 vCPUs (AMD EPYC).", "r²SCAN relaxation and single point of the cleaved cell, in our DFT code (60 atoms): 1,562 s on 16 vCPUs (AMD EPYC).", "PBEsol relaxation of the bulk, in our DFT code (2 atoms): 17 s on 16 vCPUs (AMD EPYC).", "PBEsol single points of the bicrystal and the perfect crystal, in our DFT code (30 atoms): 398 s on 16 vCPUs (AMD EPYC).", "PBEsol single point of the cleaved cell, in our DFT code (60 atoms): 345 s on 16 vCPUs (AMD EPYC).", "RPBE relaxation of the bulk, in our DFT code (2 atoms): 17 s on 16 vCPUs (AMD EPYC).", "RPBE single points of the bicrystal and the perfect crystal, in our DFT code (30 atoms): 426 s on 16 vCPUs (AMD EPYC).", "RPBE single point of the cleaved cell, in our DFT code (60 atoms): 373 s on 16 vCPUs (AMD EPYC)."]}